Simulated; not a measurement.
{"formula": "AgC2N3", "space_group": "P3_121", "property": "lattice thermal conductivity", "of": {"temperature_K": 600}, "method": {"name": "the phonons' Boltzmann equation with three-phonon, four-phonon and isotope scattering, and wave-like tunnelling between branches, on forces from r²SCAN+rVV10", "program": "The DFT code, phono3py 4.13 and FourPhonon 1.3, with our own scripts for the force constants", "known_error": "In our tests near 300 K, some in PBEsol, crystals that were too anharmonic for this method or had imaginary modes came out at 0.3 to 4 times the measured value."}, "notes": ["The crystal is taken as perfectly ordered, and any mixing of its elements on one kind of site, as in a solid solution, would usually lower the conductivity, and greatly if their masses differ widely.", "An element's sites are numbered in the order in which the structure lists them.", "Wavevectors q are in the reciprocal axes of the conventional cell.", "The remaining notes are on the crystal's structure and ground state.", "The gap in r²SCAN+rVV10 is typically 20 to 30% too narrow, by our tests."], "caution": "Some of these results are doubtful; see the notes after them.", "structure": {"cell": {"a": 3.415, "c": 23.8}, "sites": [["Ag", "3a", 0.3317, 0, "1/3"], ["C", "6c", 0.0747, 0.492, 0.214], ["N", "3b", 0.2866, 0, "5/6"], ["N", "6c", 0.1435, 0.6335, 0.2598]], "relaxed_in": "r²SCAN+rVV10", "starting_structure": "a calculated one from the Materials Project"}, "values": {"conductivity_W_per_m_K": null}, "ground_state": {"method": "r²SCAN+rVV10", "program": "dft", "energy_above_hull_meV_per_atom": 411, "magnetic_order": "none"}, "notes_on_the_results": {"notes": ["The conductivity isn't settled, since at 600 K the calculated widths of its phonons are on average 68.5% of their frequencies, counting none as over 100%, and we trust this perturbation theory only up to 8%. Without four-phonon scattering, whose calculated rates are unsure once they are so high, the mean width would be 14.5%. The fitted force constants give no imaginary phonon.", "Much of the heat would pass by tunnelling between modes, which this method overestimates in a crystal of weakly bound layers, chains or molecules. The solution itself came to 1.72 W/(m K), as a mean over directions. That and the figures below may be far off, and count as no values. In our tests, crystals that were too anharmonic mostly came out at 0.4 to 0.9 times their measured conductivities, but CuI at 4 times. The force constants were fitted to the forces in 78 randomly displaced supercells, with Born charges found by perturbation theory with r²SCAN.", "By direction, the solution came to 0.45 W/(m K) in the plane of a and b, and 4.24 along c. The lowest isn't settled, since much of it is tunnelling between modes, which this method overestimates across weakly bound layers or chains.", "The heat capacity is 2.52 MJ/(m³ K). In displacements as large as classical thermal motion's, the cubic forces are 23% of the harmonic ones. The strongest bonds set that figure, which says little of a loosely held atom. Over all the modes, most of which carry little heat, the phonons' widths are on average 68.5% of their frequencies, and would be 14.5% without four-phonon scattering. Four-phonon collisions make 60% of the scattering of those that carry the heat.", "Half of the heat is carried by phonons below 74 cm⁻¹, and nine tenths below 332, in a spectrum that reaches 2379 and whose widest gap runs from 1478 to 2238. Half is carried by free paths of over 0.30 nm, in modes that hold 6.5% of the heat capacity. Half is carried by phonons that are faster than 2.5 km/s, and half by those that live longer than 0.13 ps. These medians follow whichever modes still carry the heat, so more scattering can raise them.", "By frequency, in steps of 50 cm⁻¹ from zero, the shares of the heat are 25, 30, 5, 5, 1, 21 and 12%, with 2% above 350. By branch, counted from the lowest at each wavevector, the first 6 carry 3, 5, 4, 3, 4 and 1%, and the other 48 together 80%.", "These are the 8 modes with the largest shares of the heat on this mesh of 363 wavevectors, each with its number of equivalent wavevectors, its frequency, speed and lifetime, and their joint share: branch 2 at q = (1/11, 0, 0), ×6, 15 cm⁻¹, 1.2 km/s, 2.3 ps, 1.8%; branch 8 at q = (3/11, 3/11, 1/3), ×12, 73 cm⁻¹, 4.3 km/s, 0.19 ps, 1.7%; branch 8 at q = (3/11, 2/11, 1/3), ×12, 70 cm⁻¹, 3.7 km/s, 0.21 ps, 1.4%; branch 8 at q = (4/11, 3/11, 1/3), ×12, 74 cm⁻¹, 4.5 km/s, 0.15 ps, 1.4%; branch 8 at q = (2/11, 3/11, 1/3), ×12, 70 cm⁻¹, 3.6 km/s, 0.22 ps, 1.4%; branch 8 at q = (4/11, 2/11, 1/3), ×12, 72 cm⁻¹, 4.0 km/s, 0.16 ps, 1.2%; branch 8 at q = (2/11, 4/11, 1/3), ×12, 72 cm⁻¹, 3.9 km/s, 0.16 ps, 1.1%; branch 5 at q = (3/11, 2/11, 1/3), ×12, 44 cm⁻¹, 2.1 km/s, 0.53 ps, 1.1%. The modes nearest Γ also stand for the longer waves that the mesh misses, so their shares, and those of the lowest frequencies, depend on the mesh. The four-phonon rates are sampled at random, so the lifetime and share of a mode that is scattered mostly that way can be far off.", "It would be 24% higher without four-phonon scattering, the same with one isotope of each element, and the same by relaxation times, which treat every collision as resisting the flow. Tunnelling between modes gives 92% of it, or 1.6 W/(m K), which is left out of the shares of the heat above. In grains of 100 nm, whose walls scatter every phonon, it is 1.71 W/(m K), or 99% as much. Of the heat in those grains, tunnelling aside, half is carried below 74 cm⁻¹ and nine tenths below 332, and the lowest three branches carry 12%. Tunnelling isn't calculated again for the mean values without four-phonon scattering, with one isotope of each element and in grains, but is held at 1.6 W/(m K).", "By the fitted force constants, the lowest optical mode at Γ is 15 cm⁻¹, moving the atoms mostly perpendicular to c, with 46% of its kinetic energy on Ag, 35% on N (18% on N2 and 17% on N1) and 19% on C; and the lowest mode of the waves that double the cell, at A, is 7 cm⁻¹, moving the atoms mostly perpendicular to c, with 60% of its kinetic energy on Ag, 25% on N (17% on N2) and 14% on C. Under 40 cm⁻¹ the fit can be off by tens of cm⁻¹, and can hide a weak instability.", "At 600 K its phonons are strongly damped. Heat then also shifts their frequencies, which is left out, and can change the value by a third or more. The widths and the four-phonon share may be too high, and the conductivity too low, since the crystal has stiff bonds, with phonons up to 2379 cm⁻¹, and where such bonds swing, as in a molecular ion, this method can overstate four-phonon scattering.", "In its harmonic spectrum, by frozen waves, a mode at Γ or on the zone's boundary is too soft, beside the calculation's noise, to be sure of its frequency or that it's real."]}, "run_times": {"this_property": ["Drawing of randomly displaced supercells: 2 s on 4 vCPUs (Intel Xeon).", "r²SCAN+rVV10 single point, 72 runs: from 8 s (72 atoms, 4 k-points) to 22 s (90 atoms, 6 k-points) on 16 vCPUs (AMD EPYC), summing to 16 min.", "r²SCAN+rVV10 single point, 10 runs (54 atoms, 4 k-points): 13 to 30 s each on 4 vCPUs (AMD EPYC), summing to 4.3 min.", "r²SCAN DFPT permittivity and Born charges with their ground state (18 atoms, 49 k-points, further k-points of its own for the field's response): 18 s on 16 vCPUs (AMD EPYC).", "phono3py and FourPhonon, phonon Boltzmann transport with three-phonon scattering and randomly sampled four-phonon processes, after a fit of force constants to given forces (18 atoms, 363 three-phonon q-points): 4.5 min on 16 vCPUs (AMD EPYC).", "Together these used 5.9 vCPU-hours."]}}